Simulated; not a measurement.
{"formula": "GaAlN2", "space_group": "P-4m2", "property": "effective masses", "method": {"name": "r²SCAN without spin–orbit coupling or phonons, as the bare bands' conductivity masses, averaged over each edge's carriers at 300 K", "program": "The DFT code and BoltzTraP2 26.3.1", "known_error": "In our tests against HSE06 with spin–orbit coupling, r²SCAN's mean masses were 8% off for the electrons of 12 semiconductors and 13% off for the holes of nine, which were mostly too light."}, "notes": ["A carrier's mass is the harmonic mean over directions.", "The distance to the next band is the least at one k-point, among the states within 0.1 eV of the edge.", "The remaining notes are on the crystal's structure and ground state.", "The gap in r²SCAN is typically 20 to 30% too narrow, by our tests."], "caution": "The crystal's structure or ground state is in some doubt; see the notes after the results.", "values": {"electron_mass_mₑ": 0.27, "electron_masses_by_direction_mₑ": {"in the ab plane": 0.25, "along c": 0.33}, "electron_density_of_states_mass_mₑ": 0.27, "effective_density_of_conduction_states_at_300_K_per_cm3": 3.5e+18, "conduction_bottom_at": "Γ", "distance_to_the_next_conduction_band_eV": 0.69, "hole_mass_mₑ": 1.1, "hole_masses_by_direction_mₑ": {"in the ab plane": 0.97, "along c": 1.4}, "hole_density_of_states_mass_mₑ": 2.6, "effective_density_of_valence_states_at_300_K_per_cm3": 1e+20, "valence_top_at": "Γ", "distance_to_the_next_valence_band_eV": 0.0}, "structure": {"cell": {"a": 3.139, "c": 4.423}, "sites": [["Ga", "1a", 0, 0, 0], ["Al", "1c", 0.5, 0.5, 0.5], ["N", "2g", 0, 0.5, 0.2609]], "relaxed_in": "r²SCAN", "starting_structure": "a calculated one from the Open Quantum Materials Database"}, "ground_state": {"method": "r²SCAN", "program": "dft", "energy_above_hull_meV_per_atom": 16, "magnetic_order": "none"}, "notes_on_the_results": {"notes": ["Two bands meet at the valence top.", "The remaining notes are on the crystal's structure and ground state.", "Another structure of this formula, one from the Materials Project in space group P3m1, lies 8 meV per atom below the crystal."]}, "run_times": {"this_property": ["r²SCAN single point with band energies, 5 runs (4 atoms, 192 k-points): from 5 s (bands at 254 k-points) to 7 s (bands at 320 k-points) on 4 vCPUs (AMD EPYC), summing to 31 s.", "BoltzTraP2, band interpolation and Boltzmann transport (4 atoms, 5 bands, 635 irreducible k-points): 12 s on 4 vCPUs (AMD EPYC).", "Together these used 2.9 vCPU-minutes."]}}